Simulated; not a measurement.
{"formula": "Na4Mn2O5", "space_group": "Fddd", "property": "refractive index and optical absorption", "method": {"name": "r²SCAN+U by independent particles, moved to HSE06's gap, without excitons, local fields, phonons or spin–orbit coupling", "program": "dft", "known_error": "We have no test on magnets, and in our tests on 54 other crystals with direct gaps over 1.2 eV, it missed the refractive index measured below the gap by 3% on average."}, "notes": ["In a magnet one shift for all transitions is crude, and those within an ion's own shell, which colour many such crystals, are missing.", "The onsets share the error of HSE06's gap. In our tests on 44 magnetic insulators of 3d metals, HSE06 missed the measured gap, mostly an edge of absorption, by 0.7 eV on average, and was usually too wide.", "Coordinates of k are in the reciprocal axes of the conventional cell.", "The remaining notes are on the crystal's structure and ground state.", "In our tests on oxides, the gap in r²SCAN with a U missed measured ones by 0.5 eV on average, and was about as often too wide as too narrow.", "r²SCAN+U can choose the wrong magnetic order, or give one to a crystal that really has none."], "values": {"refractive_index_at_long_wavelengths": 1.87, "electronic_permittivity": 3.48, "refractive_index_at_589_nm": 1.93, "refractive_index_at_589_nm_by_polarisation": {"along a": 2.05, "along b": 1.87, "along c": 1.85}, "birefringence_at_long_wavelengths": 0.165, "birefringence_at_589_nm": 0.194, "abbe_number": 20, "onset_of_direct_absorption_at_1_per_μm_eV": 4.13, "onset_above_band_gap_eV": 0.55, "onset_of_direct_absorption_at_10_per_μm_eV": 4.2, "direct_absorption_at_589_nm_per_μm": 0, "efficiency_of_an_ideal_solar_cell_0.5_μm_thick_by_direct_absorption_percent": 0.3}, "structure": {"origin_choice": 2, "cell": {"a": 5.738, "b": 9.353, "c": 19.584}, "sites": [["Na", "32h", 0.1214, 0.3746, 0.4651], ["Mn", "16f", 0.125, 0.3462, 0.125], ["O", "8a", 0.125, 0.125, 0.125], ["O", "16g", 0.125, 0.125, 0.3096], ["O", "16g", 0.125, 0.125, 0.4414]], "relaxed_in": "r²SCAN+U (U = 1.7 eV on Mn)", "starting_structure": "a measured one from the Crystallography Open Database"}, "ground_state": {"method": "r²SCAN+U", "program": "dft", "energy_above_hull_meV_per_atom": 0, "magnetic_order": "antiferromagnetic"}, "notes_on_the_results": {"notes": ["Every transition is moved up by 1.39 eV, which makes the least direct gap 3.60 eV, as in HSE06. That is also its band gap, to within 0.02 eV.", "The transition across r²SCAN+U's least direct gap, at a point near k = (0.51, 0.42, 0.08), is forbidden or nearly so: its Kane energy 2|p|²/m is under 0.01 eV. The first transition at that point whose mean Kane energy is 1 eV or more lies 1.42 eV higher.", "Direct absorption that is under 1 per μm, but can still matter in a thick piece, begins at the least direct gap of 3.60 eV.", "The polarisations' onsets lie close together: their spread, from where one reaches 1 per μm to where all do, is 0.03 eV.", "Up to 11 eV, the mean ε₂, smoothed, has 6 peaks, of which the lowest in energy and the most prominent are 4.1 at 5.4 eV, 4.3 at 6.4 eV, 4.5 at 7.4 eV and 2.4 at 10.0 eV."]}, "run_times": {"this_property": ["HSE06 single point with band energies (22 atoms, 32 k-points, bands at 3 k-points, spin-polarised): 87 s on 16 vCPUs (AMD EPYC).", "r²SCAN+U single point with independent-particle optics, 2 runs (22 atoms, 192 k-points, spin-polarised): 69 s (1 k-point for the optics, 51 empty bands) and 27 min (80 empty bands) on 16 vCPUs (AMD EPYC).", "Together these used 8.0 vCPU-hours."]}}